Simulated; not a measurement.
{"formula": "Ag6S2F", "space_group": "C2/m", "property": "plasma frequency and Fermi velocity", "method": {"name": "r²SCAN", "program": "The DFT code and BoltzTraP2 26.3.1", "known_error": "In our tests on 28 metals, its plasma frequencies missed the measured ones by 13% in the median and were mostly too high, most of all in the magnets Fe and FeSn, at 1.7 and 2.6 times the measured."}, "notes": ["BoltzTraP2 interpolated the bands from 1009 irreducible k-points. The sums over the Fermi surface are at 300 K, without spin–orbit coupling. The plasma frequency is Drude's, unscreened. All electrons are taken to have one mean free path λ, which isn't calculated. Correlations that make electrons heavier are left out."], "values": {"plasma_frequency_eV": 2.2, "rms_fermi_velocity_1e5_m_per_s": 5.12, "resistivity_times_mean_free_path_1e-16_ohm_m2": 56.3, "lowest_plasma_frequency_eV": 0.95, "highest_plasma_frequency_eV": 2.95, "resistivity_times_mean_free_path_along_best_axis_1e-16_ohm_m2": 31.1, "resistivity_times_mean_free_path_along_worst_axis_1e-16_ohm_m2": 245}, "structure": {"cell": {"a": 10.199, "b": 3.78, "c": 8.002, "beta": 94.37}, "sites": [["Ag", "4i", 0.0465, 0, 0.3154], ["Ag", "4i", 0.3531, 0, 0.0688], ["Ag", "4i", 0.3642, 0, 0.4303], ["S", "4i", 0.2733, 0, 0.749], ["F", "2a", 0, 0, 0]], "relaxed_in": "r²SCAN", "starting_structure": "a calculated one from the Alexandria database"}, "ground_state": {"method": "r²SCAN", "program": "dft", "energy_above_hull_meV_per_atom": 64, "magnetic_order": "none"}, "notes_on_the_results": {"notes": ["The plasma frequency is 2.95 eV along b, 2.21 along a and 0.95 normal to the ab plane, with a root mean square of 2.20. On their own k-mesh, these sums have 0.12 states per eV and atom at the Fermi level.", "The resistivity times λ is 31.1 × 10⁻¹⁶ Ω m² along b, 58.6 at 4° from a and 245 at 4° from the normal to the ab plane, with a harmonic mean of 56.3."]}, "run_times": {"this_property": ["r²SCAN single point with band energies, 5 runs (9 atoms, 375 k-points): from 8 s (bands at 134 k-points) to 23 s (bands at 1,009 k-points) on 16 vCPUs, summing to 78 s.", "BoltzTraP2, band interpolation and Boltzmann transport, 3 runs (9 atoms, 3 bands): from 4 s (134 irreducible k-points) to 7 s (1,009 irreducible k-points) on 4 vCPUs (AMD EPYC), summing to 15 s.", "Together these used 22 vCPU-minutes."]}}